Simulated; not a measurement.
{"formula": "Y6Sb2PTe3", "space_group": "C2/m", "property": "electric field gradients and quadrupole couplings", "method": {"name": "r²SCAN+rVV10", "program": "dft", "known_error": "In our tests on 74 crystals, 83 quadrupole couplings of various elements lay typically 10% from the measured ones, and within 25% four times in five, though small ones can be far off."}, "notes": ["The gradients are for atoms at rest. Vzz is the tensor's principal value of largest size. A coupling is the size of eQVzz/h, for the isotope's tabulated quadrupole moment Q (Stone, IAEA, INDC(NDS)-0833, 2021). A site's number counts its element's sites in the structure's order.", "Spin–orbit coupling is left out, which can move the gradients at and beside Sb and Te. In our tests it moved some heavy elements' by next to nothing, and Bi's in Bi₂Se₃ by over half."], "caution": "Some of these results are doubtful; see the notes after them.", "structure": {"cell": {"a": 18.859, "b": 4.263, "c": 8.669, "beta": 103.81}, "sites": [["Y", "4i", 0.1501, 0, 0.0795], ["Y", "4i", 0.1668, 0, 0.5763], ["Y", "4i", 0.4995, 0, 0.784], ["Sb", "4i", 0.3335, 0, 0.6681], ["P", "2a", 0, 0, 0], ["Te", "2c", 0, 0, 0.5], ["Te", "4i", 0.3294, 0, 0.1641]], "relaxed_in": "r²SCAN+rVV10", "starting_structure": "a calculated one from the Alexandria database"}, "values": {"sites": {"Y1": {"Vzz_1e21_V_per_m2": -0.65, "asymmetry": 0.95}, "Y2": {"Vzz_1e21_V_per_m2": 0.43, "asymmetry": 0.33}, "Y3": {"Vzz_1e21_V_per_m2": -0.7, "asymmetry": 0.8}, "Sb": {"Vzz_1e21_V_per_m2": 1.85, "asymmetry": 0.92, "Vzz_axis": "at 76° to its shortest bond (to Y)", "isotope": "121Sb", "quadrupole_coupling_size_MHz": 24.3, "highest_NQR_line_MHz": 6.51}, "P": {"Vzz_1e21_V_per_m2": -1.2, "asymmetry": 0.02}, "Te1": {"Vzz_1e21_V_per_m2": 5.3, "asymmetry": 0.84}, "Te2": {"Vzz_1e21_V_per_m2": 2.96, "asymmetry": 0.28}}}, "ground_state": {"method": "r²SCAN+rVV10", "program": "dft", "energy_above_hull_meV_per_atom": 14, "magnetic_order": "none"}, "notes_on_the_results": {"notes": ["By Löwdin's projections, Sb's p orbital along the axis of Vzz holds 1.34 electrons, and the two across it 1.33 each on average. These counts move charge from anions to cations, so they compare only between sites with like neighbours, and to about 0.03 electron. In our tests an imbalance of under 0.2 electron followed the gradient poorly.", "At Y1, Y2, Y3, P, Te1 and Te2, a coarser mesh of k-points may change the gradient by up to a quarter, or by 0.04 × 10²¹ V/m² where it is small.", "Where the asymmetry is near 1, Vzz's sign and axis say little."]}, "run_times": {"this_property": ["r²SCAN+rVV10 single point with electric field gradients, 2 runs (12 atoms): 17 s (288 k-points) and 29 s (600 k-points) on 16 vCPUs (AMD EPYC).", "r²SCAN+rVV10 single point (12 atoms, 288 k-points): 26 s on 16 vCPUs (AMD EPYC).", "Together these used 19 vCPU-minutes."]}}